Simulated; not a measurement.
{"formula": "Mn3Rh4Si", "space_group": "I4/mmm", "property": "magnetic ground state among collinear orders", "method": {"name": "r²SCAN", "program": "dft", "known_error": "On metals of V to Ni other than oxides and halides in our tests, it told rightly whether a magnet has a net moment or is an antiferromagnet in 82 of 96, made strong magnets' net moments 14% too large on average, and gave moments to 13 of 22 that have no magnetic order. Its competing phases and elements may have used any of our builds. Put on one zero, their energies agreed within 0.13 meV per atom in nine of ten, but about one magnetic run in fifty ended in another state."}, "notes": ["The moments are spins alone, and a site's is that within a sphere whose radius is about 0.4 of its atom's shortest bond.", "A label such as Mn1 counts that element's sites, in the structure's order.", "The polarisation is averaged over about 0.1 eV.", "Moments that are too large can reverse the polarisation's sign, as they do in iron.", "In our tests r²SCAN made most magnetic metals' net moments too large, a few by over half. A weak moment can be several times too large, and even a large one may not be real.", "r²SCAN's large moments on Mn made several metals' volumes over 5% too large in our tests."], "caution": "Some of these results are doubtful; see the notes after them.", "structure": {"cell": {"a": 4.231, "c": 12.078}, "sites": [["Mn", "2a", 0, 0, 0], ["Mn", "4e", 0, 0, 0.2496], ["Rh", "8g", 0, 0.5, 0.1197], ["Si", "2b", 0, 0, 0.5]], "relaxed_in": "r²SCAN", "starting_structure": "a calculated one from the Alexandria database"}, "values": {"magnetic_order": "ferromagnetic", "kind_of_order_is_decided_in_this_method": true, "net_moment_μB_per_formula_unit": 13.32, "magnetisation_T": 1.44, "site_moments_μB": {"Mn1": 3.68, "Mn2": 3.88, "Rh": 0.48, "Si": -0.05}, "spin_polarisation_at_fermi_level_percent": 63, "list_of_orders": [{"order": "parallel spins", "energy_meV_per_magnetic_atom": 0}, {"order": "spins opposed in half of the Mn2–Mn2 pairs at 2.99 Å and none of the Mn1–Mn2 pairs at 3.01 Å", "energy_meV_per_magnetic_atom": 38}, {"order": "spins opposed in half of the Mn2–Mn2 pairs at 2.99 Å and all of the Mn1–Mn2 pairs at 3.01 Å", "energy_meV_per_magnetic_atom": 49}, {"order": "spins opposed in all of the Mn2–Mn2 pairs at 2.99 Å and half of the Mn1–Mn2 pairs at 3.01 Å", "energy_meV_per_magnetic_atom": 53}]}, "ground_state": {"method": "r²SCAN", "program": "dft", "energy_above_hull_meV_per_atom": 0}, "notes_on_the_results": {"notes": ["By their coarse meshes of k-points, the list's energies can be several meV off.", "This is the lowest state found from 12 collinear starts. The list's distances and energies, per Mn, are from rougher runs with fewer k-points, on the structure relaxed from parallel spins. With the two compared states relaxed and with the full k-points, the best other state lies 31 meV per Mn higher. The list leaves out further states, from +50 up."]}}